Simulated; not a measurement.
{"formula": "Zr2Se3S", "space_group": "Pmn2_1", "property": "point defect", "of": {"defect": "Se vacancy", "site": ["Se", "2a", 0, 0.75, 0.3713]}, "method": {"name": "DD-RSH-CAM supercell at one k-point, with the atoms held where r²SCAN+rVV10 left them after a search in PBEsol, and corrected for its size", "program": "VASP 6.6.1, with our DFT code for the band gap and the permittivities, and pydefect 0.10.1 for the correction", "known_error": "Seven anion vacancies' levels were 0.2 eV from measured ones on average."}, "notes": ["VASP then ran DD-RSH-CAM on three of the defect's structures and on the perfect cell, with the atoms held. Those are the states that were stable in r²SCAN or might become so, and the hybrid hasn't tested any other charge. The valence-band top is the perfect cell's highest level, moved by r²SCAN's step from its k-point to the true top, and the gap of 1.3 eV is DD-RSH-CAM's by our DFT code. DD-RSH-CAM's share of exact exchange falls from 100% at short range to 10% at long range, which is the inverse of the crystal's electronic permittivity, and is half way between at 0.4 Å. Where a band edge is made of d levels whose shell isn't full, DD-RSH-CAM's gap can be far too wide: by 1 to 3 eV in the monoxides from MnO to NiO (Liu et al., 2020, J. Phys.: Condens. Matter 32, 015502). In our tests it is 0.7 eV too wide in TiO₂, whose shell is empty, and in LiCoO₂, whose cobalt has no moment, it is 6.5 eV where HSE06 gives 4.2."], "caution": "Some of these results are doubtful; see the notes after them.", "structure": {"cell": {"a": 3.762, "b": 6.513, "c": 12.418}, "sites": [["Zr", "2a", 0, 0.0804, 0], ["Zr", "2a", 0, 0.4146, 0.4987], ["Se", "2a", 0, 0.4163, 0.1253], ["Se", "2a", 0, 0.7491, 0.8703], ["Se", "2a", 0, 0.75, 0.3713], ["S", "2a", 0, 0.0837, 0.6108]], "relaxed_in": "r²SCAN+rVV10", "starting_structure": "a calculated one from the Open Quantum Materials Database"}, "values": {"host_band_gap_eV": 1.26, "stable_charges": [2, 1, 0], "further_charges_may_be_stable": true, "transition_levels": [{"charges": "+2/+1", "above_valence_band_eV": null, "below_conduction_band_eV": null}, {"charges": "+1/0", "above_valence_band_eV": null, "below_conduction_band_eV": null}]}, "ground_state": {"method": "r²SCAN+rVV10", "program": "our DFT code", "energy_above_hull_meV_per_atom": 7, "magnetic_order": "none"}, "notes_on_the_results": {"notes": ["Charges from +2 to 0 were calculated, in a supercell of 48 atoms whose images lie 10.0 Å apart. There, at one mean-value k-point, away from Γ, VASP relaxed seven defect structures with PBEsol, and then, with r²SCAN+rVV10, the best at each charge that the defect held. A relaxation stops, often at its first step in the second functional, once it is predicted to gain under 4 meV more in the first or 8 meV in the second, and that gain is counted. One that runs out of steps may have up to 50 meV left. The size correction (after Kumagai and Oba) uses a static permittivity taken as 6 to 51 by axis. In our DFT code's perturbation theory with r²SCAN a polar vibration is too near zero in frequency to fix the permittivity, and that vibration is taken as real and very soft. Of three sites it is on the one that is lowest at a charge of +2, by 0.09 and 0.15 eV in PBEsol. Its other charges were started only there, and on another site its levels may differ.", "A carrier is widely spread in the hybrid. In so small a cell its exchange with itself and the size correction then make its level too deep, so that isn't settled.", "As the Fermi level rises through the gap, the defect's charge goes from +2 to +1, then 0. (+2/+1) isn't settled, and came out 0.93 eV above the valence-band top and 0.33 eV below the conduction-band bottom. (+1/0) isn't settled: at a charge of 0, a further electron may well be held like the one before it, but this method can't show by how much. It isn't known whether the defect can turn negative.", "Counting from the valence-band top, the study from r²SCAN+rVV10's energies, in HSE06's gap of 1.2 eV, has (+2/+1) at 1.00 eV; (+1/0) not settled. That puts (+2/+1) 0.18 eV below HSE06's conduction-band bottom.", "At a charge of +2, its 3 nearest Zr (at first 2.70 Å away) move about 0.35 Å outwards. At a charge of +1, with one unpaired electron and 84% of the atoms' spin on seven Zr, its 3 nearest Zr (at first 2.70 Å away) move about 0.35 Å outwards.", "At a charge of +1 a carrier has a wide orbital, which in so small a cell gains up to 0.18 eV too much by exchange with itself, so it may be bound that much less.", "These further numbers aren't settled. By DD-RSH-CAM's own states, at +2, +1 and 0, (+1/0) lies 0.00 eV inside the conduction band. The energy of so spread an electron depends on the cell. At its one k-point, the perfect crystal's lowest empty level lies 0.36 eV above the conduction-band bottom, and the electron gains up to 0.18 eV by exchange with itself.", "The remaining notes are on the crystal's structure and ground state.", "At its size, the gap in r²SCAN+rVV10 is typically 20 to 40% too narrow, by our tests, and can be under half the real one."]}, "run_times": {"this_property": ["Our DFT code, r²SCAN DFPT permittivity and Born charges with their ground state (12 atoms, 80 k-points, 336-point k-mesh for the density and further k-points of its own for the field's response): 3.0 min on 16 vCPUs (AMD EPYC).", "Our DFT code, RPA@r²SCAN dielectric matrix at one q-point with its ground state (12 atoms, 2 k-points, 1,269 empty bands, 150 eV screening cutoff): 48 s on 16 vCPUs (Intel Xeon).", "Our DFT code, DD-RSH-CAM single point (12 atoms, 48 k-points): 4.0 min on 16 vCPUs (Intel Xeon).", "Our DFT code, r²SCAN single point, 2 runs (12 atoms): 13 s (30 k-points) and 25 s (150 k-points) on 4 vCPUs (AMD EPYC).", "Our DFT code, r²SCAN single point with band energies (12 atoms, 80 k-points, bands at 98 k-points): 24 s on 16 vCPUs (AMD EPYC).", "Our DFT code, r²SCAN single point with band energies (12 atoms, 80 k-points, bands at 9 k-points): 17 s on 4 vCPUs (AMD EPYC).", "Our DFT code, HSE06 single point (12 atoms, 48 k-points): 2.5 min on 16 vCPUs (Intel Xeon).", "Our DFT code, r²SCAN single point with band energies (12 atoms, 64 k-points, bands at 4 k-points): 19 s on 4 vCPUs (Intel Xeon).", "Our DFT code, r²SCAN DFPT Γ-point phonons, permittivity and Born charges with their ground state (12 atoms, 80 k-points, 336-point k-mesh for the density and further k-points of its own for the field's response): 5.3 min on 16 vCPUs (Intel Xeon).", "pydefect, finite-size charge corrections, 9 runs: 2 to 4 s each on 4 vCPUs (AMD EPYC), summing to 26 s.", "Its runs, timed or not, include those on the perfect crystal, and the semilocal search for the defect's structures."]}}